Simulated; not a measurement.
{"material": "amorphous Y₀.₇Ta₀.₃O₁.₅₄N₀.₁₇ on GaN", "family": "amorphous insulators on GaN and silicon carbide", "design": {"channel": "GaN", "host": "Y", "guest": "Ta", "share": 0.3, "nitrogen": 0.1}, "what": "one periodic stack of amorphous Y₀.₇Ta₀.₃O₁.₅₄N₀.₁₇ and GaN(0001), with two interfaces", "formula": "Ga120Ta12Y28H18N128O69", "method": "Quenched from the melt with the learned potential PET-MAD, and partly relaxed in r²SCAN with the channel's inner planes held. The barriers use this stack's line-up, HSE06 edges for the channel, and dielectric-dependent PBE0 edges for the vibrating glass. The channel is two mirrored halves, whose backs are capped with hydrogen and face each other across a gap.", "check_against_measurements": {"summary": "Barriers for holes were compared with 18 photoemission values from three groups, mostly of simple oxides on GaN. A change of insulator within one group's values was 0.63 eV off, against 1.03 eV for predicting no change, but among the metal oxides alone it was hardly better than predicting no change. Barriers for electrons failed the same check (1.6 eV off, no better than no change), and oxynitrides, the interface's own dipole and the other properties are unchecked.", "properties": {"barrier for holes": {"bar": "missed, with an error in a change of 0.63 eV, where 0.5 was allowed and predicting no change gives 1.03", "least_change_taken_as_resolved": "0.65 eV"}}, "failed": {"barrier for electrons": "an error in a change of 1.63 eV, against a bar of 0.50 and 1.60 for predicting no change"}}, "known_limit": "Against 12 measured cases on GaN and SiC, ten of this method's conduction edges were within about 0.8 eV, as often high as low. MgO's was about 3 eV too low, and that of an oxide of Al and Ti 1.5 eV too high. So a change in the barrier for electrons between insulators was no better than predicting none.", "caveats": ["By our own rule, a cell is partly crystallised if its cations' strongest Bragg peak is over half a perfect crystal's. Glassy ones have 0.15 to 0.4 of it, and some lie between.", "The hybrid's gaps of these glasses can miss those of real films by about 2 eV either way. Silica's is 9.9 eV against a measured 8.9 (Afanas'ev and Stesmans, 2000), and MgO's barriers on GaN are 2.3 eV for holes and 0.1 for electrons, against a measured 1.2 and 2.8 (Supardan and colleagues, 2019)."], "quench_ps": 13.8, "partly_crystallised": false, "strongest_bragg_peak_of_the_cations": 0.275, "barriers_ev": {"electrons": 0.96, "holes": 1.155}, "r2scan_gap_at_one_k_point_ev": 2.297, "largest_force_left_ev_angstrom": 0.047, "structure_from_learned_potential": {"lattice_angstrom": [[9.567, 5.524, 0.0], [-9.567, 5.524, 0.0], [0.0, 0.0, 47.155]], "sites_fractional": [["Ga", 0.9952, 0.5021, 0.5955], ["Ga", 0.1579, 0.834, 0.5937], ["Ga", 0.9949, 0.0026, 0.5955], ["Ga", 0.1714, 0.3426, 0.5946], ["Ga", 0.3279, 0.6695, 0.5935], ["Ga", 0.3264, 0.1661, 0.5945], ["Ga", 0.4981, 0.497, 0.5944], ["Ga", 0.654, 0.8268, 0.5951], ["Ga", 0.4955, 0.9989, 0.5941], ["Ga", 0.6628, 0.3312, 0.5958], ["Ga", 0.8236, 0.6643, 0.5965], ["Ga", 0.8371, 0.1697, 0.5955], ["N", 0.1594, 0.668, 0.5811], ["N", 0.3274, 0.9989, 0.5815], ["N", 0.1606, 0.1692, 0.5814], ["N", 0.3362, 0.5061, 0.5805], ["N", 0.4946, 0.8344, 0.5803], ["N", 0.4955, 0.3285, 0.5814], ["N", 0.6623, 0.6648, 0.5809], ["N", 0.8262, 0.9975, 0.5825], ["N", 0.6668, 0.1659, 0.5822], ["N", 0.8278, 0.4998, 0.582], ["N", 0.9914, 0.8335, 0.582], ["N", 0.0002, 0.3382, 0.5819], ["Ga", 0.1655, 0.6665, 0.5397], ["Ga", 0.3327, 0.9999, 0.5398], ["Ga", 0.1656, 0.1669, 0.54], ["Ga", 0.3342, 0.5009, 0.5396], ["Ga", 0.4998, 0.8335, 0.5395], ["Ga", 0.4998, 0.3327, 0.54], ["Ga", 0.6665, 0.6664, 0.54], ["Ga", 0.8322, 0.9995, 0.5405], ["Ga", 0.6671, 0.1669, 0.5404], ["Ga", 0.8326, 0.5001, 0.5404], ["Ga", 0.9981, 0.8331, 0.5402], ["Ga", 0.0001, 0.3342, 0.5402], ["N", 0.0, 0.5, 0.5264], ["N", 0.1667, 0.8333, 0.5264], ["N", 0.0, 0.0, 0.5264], ["N", 0.1667, 0.3333, 0.5264], ["N", 0.3333, 0.6667, 0.5264], ["N", 0.3333, 0.1667, 0.5264], ["N", 0.5, 0.5, 0.5264], ["N", 0.6667, 0.8333, 0.5264], ["N", 0.5, 0.0, 0.5264], ["N", 0.6667, 0.3333, 0.5264], ["N", 0.8333, 0.6667, 0.5264], ["N", 0.8333, 0.1667, 0.5264], ["Ga", 0.0, 0.5, 0.4849], ["Ga", 0.1667, 0.8333, 0.4849], ["Ga", 0.0, 0.0, 0.4849], ["Ga", 0.1667, 0.3333, 0.4849], ["Ga", 0.3333, 0.6667, 0.4849], ["Ga", 0.3333, 0.1667, 0.4849], ["Ga", 0.5, 0.5, 0.4849], ["Ga", 0.6667, 0.8333, 0.4849], ["Ga", 0.5, 0.0, 0.4849], ["Ga", 0.6667, 0.3333, 0.4849], ["Ga", 0.8333, 0.6667, 0.4849], ["Ga", 0.8333, 0.1667, 0.4849], ["N", 0.1667, 0.6667, 0.4713], ["N", 0.3333, 1.0, 0.4713], ["N", 0.1667, 0.1667, 0.4713], ["N", 0.3333, 0.5, 0.4713], ["N", 0.5, 0.8333, 0.4713], ["N", 0.5, 0.3333, 0.4713], ["N", 0.6667, 0.6667, 0.4713], ["N", 0.8333, 1.0, 0.4713], ["N", 0.6667, 0.1667, 0.4713], ["N", 0.8333, 0.5, 0.4713], ["N", 0.0, 0.8333, 0.4713], ["N", 1.0, 0.3333, 0.4713], ["Ga", 0.1667, 0.6667, 0.4298], ["Ga", 0.3333, 1.0, 0.4298], ["Ga", 0.1667, 0.1667, 0.4298], ["Ga", 0.3333, 0.5, 0.4298], ["Ga", 0.5, 0.8333, 0.4298], ["Ga", 0.5, 0.3333, 0.4298], ["Ga", 0.6667, 0.6667, 0.4298], ["Ga", 0.8333, 1.0, 0.4298], ["Ga", 0.6667, 0.1667, 0.4298], ["Ga", 0.8333, 0.5, 0.4298], ["Ga", 0.0, 0.8333, 0.4298], ["Ga", 1.0, 0.3333, 0.4298], ["N", 0.0, 0.5, 0.4162], ["N", 0.1667, 0.8333, 0.4162], ["N", 0.0, 0.0, 0.4162], ["N", 0.1667, 0.3333, 0.4162], ["N", 0.3333, 0.6667, 0.4162], ["N", 0.3333, 0.1667, 0.4162], ["N", 0.5, 0.5, 0.4162], ["N", 0.6667, 0.8333, 0.4162], ["N", 0.5, 0.0, 0.4162], ["N", 0.6667, 0.3333, 0.4162], ["N", 0.8333, 0.6667, 0.4162], ["N", 0.8333, 0.1667, 0.4162], ["Ga", 0.0, 0.5, 0.3747], ["Ga", 0.1667, 0.8333, 0.3747], ["Ga", 0.0, 0.0, 0.3747], ["Ga", 0.1667, 0.3333, 0.3747], ["Ga", 0.3333, 0.6667, 0.3747], ["Ga", 0.3333, 0.1667, 0.3747], ["Ga", 0.5, 0.5, 0.3747], ["Ga", 0.6667, 0.8333, 0.3747], ["Ga", 0.5, 0.0, 0.3747], ["Ga", 0.6667, 0.3333, 0.3747], ["Ga", 0.8333, 0.6667, 0.3747], ["Ga", 0.8333, 0.1667, 0.3747], ["N", 0.1667, 0.6667, 0.3611], ["N", 0.3333, 1.0, 0.3611], ["N", 0.1667, 0.1667, 0.3611], ["N", 0.3333, 0.5, 0.3611], ["N", 0.5, 0.8333, 0.3611], ["N", 0.5, 0.3333, 0.3611], ["N", 0.6667, 0.6667, 0.3611], ["N", 0.8333, 1.0, 0.3611], ["N", 0.6667, 0.1667, 0.3611], ["N", 0.8333, 0.5, 0.3611], ["N", 0.0, 0.8333, 0.3611], ["N", 1.0, 0.3333, 0.3611], ["H", 0.3333, 1.0, 0.3395], ["H", 0.1667, 0.1667, 0.3395], ["H", 0.3333, 0.5, 0.3395], ["H", 0.5, 0.8333, 0.3395], ["H", 0.6667, 0.6667, 0.3395], ["H", 0.6667, 0.1667, 0.3395], ["H", 0.8333, 0.5, 0.3395], ["H", 0.0, 0.8333, 0.3395], ["H", 1.0, 0.3333, 0.3395], ["Ga", 0.0029, 0.5037, 0.0025], ["Ga", 0.1684, 0.8324, 0.0016], ["Ga", 0.0032, 0.0004, 0.9998], ["Ga", 0.1647, 0.3343, 0.0014], ["Ga", 0.3379, 0.6693, 0.0035], ["Ga", 0.3332, 0.1701, 0.0012], ["Ga", 0.5006, 0.5025, 0.9989], ["Ga", 0.6729, 0.8393, 0.998], ["Ga", 0.4946, 0.996, 0.0], ["Ga", 0.6642, 0.3291, 0.9978], ["Ga", 0.8342, 0.6683, 0.999], ["Ga", 0.8313, 0.1669, 0.9951], ["N", 0.1702, 0.668, 0.0155], ["N", 0.3322, 0.0017, 0.0143], ["N", 0.1655, 0.169, 0.0142], ["N", 0.3341, 0.499, 0.0145], ["N", 0.5063, 0.8362, 0.014], ["N", 0.5029, 0.3374, 0.0132], ["N", 0.6686, 0.669, 0.0124], ["N", 0.8376, 0.0054, 0.0126], ["N", 0.6651, 0.1642, 0.0123], ["N", 0.8303, 0.4992, 0.0124], ["N", 0.9992, 0.8314, 0.0136], ["N", 0.9959, 0.3322, 0.0131], ["Ga", 0.1671, 0.667, 0.0562], ["Ga", 0.3337, 0.0004, 0.0553], ["Ga", 0.1663, 0.1666, 0.0553], ["Ga", 0.3338, 0.4992, 0.0555], ["Ga", 0.5023, 0.8347, 0.0552], ["Ga", 0.5011, 0.3344, 0.0546], ["Ga", 0.667, 0.6674, 0.0542], ["Ga", 0.8338, 0.0014, 0.054], ["Ga", 0.6674, 0.1666, 0.0539], ["Ga", 0.8317, 0.4996, 0.0545], ["Ga", 0.9994, 0.833, 0.055], ["Ga", 0.9984, 0.3317, 0.0547], ["N", 0.0, 0.5, 0.0687], ["N", 0.1667, 0.8333, 0.0687], ["N", 0.0, 0.0, 0.0687], ["N", 0.1667, 0.3333, 0.0687], ["N", 0.3333, 0.6667, 0.0687], ["N", 0.3333, 0.1667, 0.0687], ["N", 0.5, 0.5, 0.0687], ["N", 0.6667, 0.8333, 0.0687], ["N", 0.5, 0.0, 0.0687], ["N", 0.6667, 0.3333, 0.0687], ["N", 0.8333, 0.6667, 0.0687], ["N", 0.8333, 0.1667, 0.0687], ["Ga", 0.0, 0.5, 0.1102], ["Ga", 0.1667, 0.8333, 0.1102], ["Ga", 0.0, 0.0, 0.1102], ["Ga", 0.1667, 0.3333, 0.1102], ["Ga", 0.3333, 0.6667, 0.1102], ["Ga", 0.3333, 0.1667, 0.1102], ["Ga", 0.5, 0.5, 0.1102], ["Ga", 0.6667, 0.8333, 0.1102], ["Ga", 0.5, 0.0, 0.1102], ["Ga", 0.6667, 0.3333, 0.1102], ["Ga", 0.8333, 0.6667, 0.1102], ["Ga", 0.8333, 0.1667, 0.1102], ["N", 0.1667, 0.6667, 0.1237], ["N", 0.3333, 1.0, 0.1237], ["N", 0.1667, 0.1667, 0.1237], ["N", 0.3333, 0.5, 0.1237], ["N", 0.5, 0.8333, 0.1237], ["N", 0.5, 0.3333, 0.1237], ["N", 0.6667, 0.6667, 0.1237], ["N", 0.8333, 1.0, 0.1237], ["N", 0.6667, 0.1667, 0.1237], ["N", 0.8333, 0.5, 0.1237], ["N", 0.0, 0.8333, 0.1237], ["N", 1.0, 0.3333, 0.1237], ["Ga", 0.1667, 0.6667, 0.1652], ["Ga", 0.3333, 1.0, 0.1652], ["Ga", 0.1667, 0.1667, 0.1652], ["Ga", 0.3333, 0.5, 0.1652], ["Ga", 0.5, 0.8333, 0.1652], ["Ga", 0.5, 0.3333, 0.1652], ["Ga", 0.6667, 0.6667, 0.1652], ["Ga", 0.8333, 1.0, 0.1652], ["Ga", 0.6667, 0.1667, 0.1652], ["Ga", 0.8333, 0.5, 0.1652], ["Ga", 0.0, 0.8333, 0.1652], ["Ga", 1.0, 0.3333, 0.1652], ["N", 0.0, 0.5, 0.1788], ["N", 0.1667, 0.8333, 0.1788], ["N", 0.0, 0.0, 0.1788], ["N", 0.1667, 0.3333, 0.1788], ["N", 0.3333, 0.6667, 0.1788], ["N", 0.3333, 0.1667, 0.1788], ["N", 0.5, 0.5, 0.1788], ["N", 0.6667, 0.8333, 0.1788], ["N", 0.5, 0.0, 0.1788], ["N", 0.6667, 0.3333, 0.1788], ["N", 0.8333, 0.6667, 0.1788], ["N", 0.8333, 0.1667, 0.1788], ["Ga", 0.0, 0.5, 0.2203], ["Ga", 0.1667, 0.8333, 0.2203], ["Ga", 0.0, 0.0, 0.2203], ["Ga", 0.1667, 0.3333, 0.2203], ["Ga", 0.3333, 0.6667, 0.2203], ["Ga", 0.3333, 0.1667, 0.2203], ["Ga", 0.5, 0.5, 0.2203], ["Ga", 0.6667, 0.8333, 0.2203], ["Ga", 0.5, 0.0, 0.2203], ["Ga", 0.6667, 0.3333, 0.2203], ["Ga", 0.8333, 0.6667, 0.2203], ["Ga", 0.8333, 0.1667, 0.2203], ["N", 0.1667, 0.6667, 0.2339], ["N", 0.3333, 1.0, 0.2339], ["N", 0.1667, 0.1667, 0.2339], ["N", 0.3333, 0.5, 0.2339], ["N", 0.5, 0.8333, 0.2339], ["N", 0.5, 0.3333, 0.2339], ["N", 0.6667, 0.6667, 0.2339], ["N", 0.8333, 1.0, 0.2339], ["N", 0.6667, 0.1667, 0.2339], ["N", 0.8333, 0.5, 0.2339], ["N", 0.0, 0.8333, 0.2339], ["N", 1.0, 0.3333, 0.2339], ["H", 0.3333, 1.0, 0.2555], ["H", 0.1667, 0.1667, 0.2555], ["H", 0.3333, 0.5, 0.2555], ["H", 0.5, 0.8333, 0.2555], ["H", 0.6667, 0.6667, 0.2555], ["H", 0.6667, 0.1667, 0.2555], ["H", 0.8333, 0.5, 0.2555], ["H", 0.0, 0.8333, 0.2555], ["H", 1.0, 0.3333, 0.2555], ["Ta", 0.817, 0.3906, 0.7103], ["Y", 0.4048, 0.5803, 0.6559], ["Y", 0.054, 0.2638, 0.7872], ["O", 0.6205, 0.6484, 0.6869], ["Ta", 0.3228, 0.5105, 0.9419], ["O", 0.6501, 0.8075, 0.7384], ["Y", 0.9164, 0.5766, 0.78], ["Y", 0.7612, 0.4596, 0.8763], ["Ta", 0.5459, 0.8601, 0.7148], ["O", 0.6786, 0.9666, 0.6873], ["O", 0.0269, 0.997, 0.9612], ["O", 0.3863, 0.6879, 0.8555], ["O", 0.862, 0.1865, 0.6354], ["O", 0.8532, 0.7162, 0.7464], ["O", 0.4782, 0.6577, 0.9087], ["O", 0.2567, 0.4454, 0.8067], ["Y", 0.0533, 0.2866, 0.6631], ["O", 0.9923, 0.2191, 0.9026], ["O", 0.3504, 0.6682, 0.9642], ["O", 0.4631, 0.9664, 0.9613], ["O", 0.6359, 0.7039, 0.8582], ["O", 0.8316, 0.1141, 0.7906], ["O", 0.2006, 0.3846, 0.6325], ["O", 0.1378, 0.1592, 0.6849], ["Y", 0.1826, 0.5767, 0.7143], ["O", 0.314, 0.682, 0.6321], ["Y", 0.4544, 0.3352, 0.797], ["O", 0.3974, 0.7439, 0.6896], ["Y", 0.8171, 0.9291, 0.7697], ["O", 0.1794, 0.3806, 0.8625], ["N", 0.1778, 0.4221, 0.7512], ["O", 0.6596, 0.3158, 0.6348], ["O", 0.1669, 0.3681, 0.9616], ["Y", 0.316, 0.8408, 0.6584], ["Y", 0.6418, 0.5939, 0.7312], ["O", 0.4961, 0.9564, 0.7956], ["Y", 0.488, 0.3268, 0.9351], ["O", 0.847, 0.617, 0.8413], ["Y", 0.7775, 0.8299, 0.6617], ["O", 0.7494, 0.8806, 0.9014], ["O", 0.1657, 0.8165, 0.9628], ["Ta", 0.1622, 0.2314, 0.8877], ["N", 0.6531, 0.2505, 0.6946], ["Ta", 0.9719, 0.6659, 0.6557], ["O", 0.4876, 0.9968, 0.6335], ["O", 0.0894, 0.0493, 0.9029], ["O", 0.8457, 0.672, 0.9565], ["Ta", 0.3244, 0.5567, 0.773], ["O", 0.0171, 0.5338, 0.9635], ["O", 0.5234, 0.4721, 0.8335], ["Ta", 0.5885, 0.8327, 0.8799], ["Ta", 0.1508, 0.0306, 0.66], ["Ta", 0.9901, 0.6519, 0.9376], ["N", 0.6091, 0.9566, 0.8479], ["Y", 0.2622, 0.3099, 0.7215], ["O", 0.7671, 0.8025, 0.8055], ["Y", 0.9874, 0.371, 0.9316], ["O", 0.9929, 0.5331, 0.6351], ["O", 0.2811, 0.1367, 0.6327], ["N", 0.8291, 0.1722, 0.9546], ["O", 0.1187, 0.701, 0.687], ["O", 0.3122, 0.237, 0.8652], ["Ta", 0.7048, 0.637, 0.8253], ["N", 0.8162, 0.6609, 0.6375], ["Y", 0.3266, 0.7904, 0.9302], ["Y", 0.4332, 0.5006, 0.8716], ["O", 0.6713, 0.2493, 0.8621], ["O", 0.9824, 0.4355, 0.8068], ["Y", 0.1998, 0.003, 0.9361], ["O", 0.3233, 0.9141, 0.8467], ["Y", 0.8929, 0.0296, 0.9334], ["O", 0.7898, 0.4089, 0.7486], ["O", 0.3696, 0.7087, 0.7447], ["O", 0.4296, 0.1298, 0.9112], ["Y", 0.3062, 0.8494, 0.7668], ["O", 0.476, 0.3659, 0.7059], ["N", 0.491, 0.5133, 0.9582], ["O", 0.123, 0.8738, 0.7869], ["O", 0.207, 0.5549, 0.9181], ["O", 0.3263, 0.1782, 0.9629], ["N", 0.9072, 0.5054, 0.911], ["O", 0.9703, 0.3723, 0.6989], ["O", 0.4949, 0.4748, 0.6333], ["Y", 0.685, 0.1545, 0.8181], ["O", 0.0905, 0.6596, 0.7473], ["Y", 0.4374, 0.1437, 0.7171], ["O", 0.303, 0.3574, 0.9131], ["Y", 0.6156, 0.1139, 0.9348], ["O", 0.3568, 0.2173, 0.7547], ["O", 0.2476, 0.4481, 0.6898], ["Y", 0.6704, 0.1416, 0.6555], ["O", 0.5156, 0.9219, 0.9045], ["O", 0.6426, 0.3037, 0.9586], ["O", 0.2942, 0.0144, 0.6817], ["O", 0.6037, 0.4838, 0.8993], ["O", 0.6948, 0.5265, 0.7917], ["Ta", 0.1792, 0.0551, 0.772], ["Y", 0.6181, 0.444, 0.6641], ["O", 0.9895, 0.8517, 0.6792], ["Y", 0.0425, 0.801, 0.7217], ["O", 0.1305, 0.7895, 0.9128], ["Y", 0.6678, 0.6823, 0.932], ["O", 0.9901, 0.0042, 0.6359], ["O", 0.2945, 0.693, 0.801], ["O", 0.2419, 0.9694, 0.7387], ["O", 0.8346, 0.5511, 0.6903], ["O", 0.4983, 0.983, 0.7312], ["O", 0.2083, 0.1814, 0.8018], ["N", 0.0373, 0.0746, 0.7543], ["O", 0.5121, 0.1982, 0.8153], ["Ta", 0.428, 0.8494, 0.8299], ["O", 0.6183, 0.7913, 0.6331], ["Y", 0.4361, 0.1328, 0.8632], ["Y", 0.1613, 0.5275, 0.8361], ["O", 0.7059, 0.851, 0.9595], ["O", 0.1314, 0.8329, 0.6353], ["O", 0.4651, 0.5169, 0.7627]]}, "structure_after_r2scan": {"lattice_angstrom": [[9.567, 5.524, 0.0], [-9.567, 5.524, 0.0], [0.0, 0.0, 47.155]], "sites_fractional": [["Ga", 0.9968, 0.5025, 0.5953], ["Ga", 0.1601, 0.8338, 0.5939], ["Ga", 0.9974, 0.0026, 0.596], ["Ga", 0.1729, 0.3424, 0.595], ["Ga", 0.33, 0.6689, 0.5935], ["Ga", 0.3282, 0.1658, 0.5945], ["Ga", 0.5003, 0.4969, 0.5944], ["Ga", 0.657, 0.8274, 0.5952], ["Ga", 0.4972, 0.9982, 0.5941], ["Ga", 0.6646, 0.3304, 0.5957], ["Ga", 0.8258, 0.6642, 0.5968], ["Ga", 0.8407, 0.1701, 0.5955], ["N", 0.1616, 0.6683, 0.5811], ["N", 0.3292, 0.9988, 0.5815], ["N", 0.1625, 0.1692, 0.5816], ["N", 0.3379, 0.5055, 0.5806], ["N", 0.4966, 0.834, 0.5803], ["N", 0.4973, 0.3282, 0.5814], ["N", 0.6645, 0.6649, 0.581], ["N", 0.8294, 0.9979, 0.5825], ["N", 0.6691, 0.1653, 0.5822], ["N", 0.8293, 0.4995, 0.5819], ["N", 0.994, 0.8338, 0.5821], ["N", 0.0026, 0.339, 0.5819], ["Ga", 0.1658, 0.6667, 0.5398], ["Ga", 0.3329, 0.9998, 0.5399], ["Ga", 0.1658, 0.167, 0.5402], ["Ga", 0.3344, 0.5008, 0.5397], ["Ga", 0.5, 0.8334, 0.5396], ["Ga", 0.4999, 0.3327, 0.54], ["Ga", 0.6668, 0.6665, 0.5401], ["Ga", 0.8327, 0.9995, 0.5406], ["Ga", 0.6675, 0.1667, 0.5404], ["Ga", 0.8327, 0.5003, 0.5405], ["Ga", 0.9984, 0.8332, 0.5404], ["Ga", 0.0005, 0.3344, 0.5403], ["N", 0.0, 0.5, 0.5264], ["N", 0.1667, 0.8333, 0.5264], ["N", 0.0, 0.0, 0.5264], ["N", 0.1667, 0.3333, 0.5264], ["N", 0.3333, 0.6667, 0.5264], ["N", 0.3333, 0.1667, 0.5264], ["N", 0.5, 0.5, 0.5264], ["N", 0.6667, 0.8333, 0.5264], ["N", 0.5, 0.0, 0.5264], ["N", 0.6667, 0.3333, 0.5264], ["N", 0.8333, 0.6667, 0.5264], ["N", 0.8333, 0.1667, 0.5264], ["Ga", 0.0, 0.5, 0.4849], ["Ga", 0.1667, 0.8333, 0.4849], ["Ga", 0.0, 0.0, 0.4849], ["Ga", 0.1667, 0.3333, 0.4849], ["Ga", 0.3333, 0.6667, 0.4849], ["Ga", 0.3333, 0.1667, 0.4849], ["Ga", 0.5, 0.5, 0.4849], ["Ga", 0.6667, 0.8333, 0.4849], ["Ga", 0.5, 0.0, 0.4849], ["Ga", 0.6667, 0.3333, 0.4849], ["Ga", 0.8333, 0.6667, 0.4849], ["Ga", 0.8333, 0.1667, 0.4849], ["N", 0.1667, 0.6667, 0.4713], ["N", 0.3333, 1.0, 0.4713], ["N", 0.1667, 0.1667, 0.4713], ["N", 0.3333, 0.5, 0.4713], ["N", 0.5, 0.8333, 0.4713], ["N", 0.5, 0.3333, 0.4713], ["N", 0.6667, 0.6667, 0.4713], ["N", 0.8333, 1.0, 0.4713], ["N", 0.6667, 0.1667, 0.4713], ["N", 0.8333, 0.5, 0.4713], ["N", 0.0, 0.8333, 0.4713], ["N", 1.0, 0.3333, 0.4713], ["Ga", 0.1667, 0.6667, 0.4298], ["Ga", 0.3333, 1.0, 0.4298], ["Ga", 0.1667, 0.1667, 0.4298], ["Ga", 0.3333, 0.5, 0.4298], ["Ga", 0.5, 0.8333, 0.4298], ["Ga", 0.5, 0.3333, 0.4298], ["Ga", 0.6667, 0.6667, 0.4298], ["Ga", 0.8333, 1.0, 0.4298], ["Ga", 0.6667, 0.1667, 0.4298], ["Ga", 0.8333, 0.5, 0.4298], ["Ga", 0.0, 0.8333, 0.4298], ["Ga", 1.0, 0.3333, 0.4298], ["N", 0.0, 0.5, 0.4162], ["N", 0.1667, 0.8333, 0.4162], ["N", 0.0, 0.0, 0.4162], ["N", 0.1667, 0.3333, 0.4162], ["N", 0.3333, 0.6667, 0.4162], ["N", 0.3333, 0.1667, 0.4162], ["N", 0.5, 0.5, 0.4162], ["N", 0.6667, 0.8333, 0.4162], ["N", 0.5, 0.0, 0.4162], ["N", 0.6667, 0.3333, 0.4162], ["N", 0.8333, 0.6667, 0.4162], ["N", 0.8333, 0.1667, 0.4162], ["Ga", 0.0, 0.5, 0.3747], ["Ga", 0.1667, 0.8333, 0.3747], ["Ga", 0.0, 0.0, 0.3747], ["Ga", 0.1667, 0.3333, 0.3747], ["Ga", 0.3333, 0.6667, 0.3747], ["Ga", 0.3333, 0.1667, 0.3747], ["Ga", 0.5, 0.5, 0.3747], ["Ga", 0.6667, 0.8333, 0.3747], ["Ga", 0.5, 0.0, 0.3747], ["Ga", 0.6667, 0.3333, 0.3747], ["Ga", 0.8333, 0.6667, 0.3747], ["Ga", 0.8333, 0.1667, 0.3747], ["N", 0.1667, 0.6667, 0.3611], ["N", 0.3333, 1.0, 0.3611], ["N", 0.1667, 0.1667, 0.3611], ["N", 0.3333, 0.5, 0.3611], ["N", 0.5, 0.8333, 0.3611], ["N", 0.5, 0.3333, 0.3611], ["N", 0.6667, 0.6667, 0.3611], ["N", 0.8333, 1.0, 0.3611], ["N", 0.6667, 0.1667, 0.3611], ["N", 0.8333, 0.5, 0.3611], ["N", 0.0, 0.8333, 0.3611], ["N", 1.0, 0.3333, 0.3611], ["H", 0.3333, 1.0, 0.3395], ["H", 0.1667, 0.1667, 0.3395], ["H", 0.3333, 0.5, 0.3395], ["H", 0.5, 0.8333, 0.3395], ["H", 0.6667, 0.6667, 0.3395], ["H", 0.6667, 0.1667, 0.3395], ["H", 0.8333, 0.5, 0.3395], ["H", 0.0, 0.8333, 0.3395], ["H", 1.0, 0.3333, 0.3395], ["Ga", 0.0041, 0.5024, 0.003], ["Ga", 0.1698, 0.8314, 0.0018], ["Ga", 0.0044, 0.9996, 0.9998], ["Ga", 0.1666, 0.3343, 0.0012], ["Ga", 0.3394, 0.6683, 0.0032], ["Ga", 0.3336, 0.1682, 0.0012], ["Ga", 0.5014, 0.5005, 0.9986], ["Ga", 0.674, 0.837, 0.9979], ["Ga", 0.4965, 0.9953, 0.9999], ["Ga", 0.6644, 0.3271, 0.9977], ["Ga", 0.836, 0.6673, 0.9994], ["Ga", 0.832, 0.1653, 0.9953], ["N", 0.172, 0.6672, 0.0154], ["N", 0.3337, 0.0006, 0.0143], ["N", 0.1667, 0.1686, 0.0141], ["N", 0.3356, 0.4986, 0.0144], ["N", 0.5076, 0.8351, 0.0138], ["N", 0.5035, 0.3356, 0.0131], ["N", 0.6697, 0.6673, 0.0124], ["N", 0.8383, 0.0034, 0.0125], ["N", 0.6662, 0.1634, 0.0124], ["N", 0.8314, 0.4979, 0.0124], ["N", 0.0008, 0.8307, 0.0137], ["N", 0.9976, 0.3313, 0.0131], ["Ga", 0.1676, 0.667, 0.0562], ["Ga", 0.334, 0.0004, 0.0553], ["Ga", 0.1664, 0.1667, 0.0552], ["Ga", 0.3339, 0.4992, 0.0554], ["Ga", 0.5024, 0.8346, 0.0551], ["Ga", 0.5011, 0.3342, 0.0545], ["Ga", 0.6669, 0.6671, 0.0543], ["Ga", 0.8338, 0.0011, 0.0539], ["Ga", 0.6673, 0.1664, 0.054], ["Ga", 0.8316, 0.4994, 0.0546], ["Ga", 0.9996, 0.8331, 0.0551], ["Ga", 0.9987, 0.3314, 0.0547], ["N", 0.0, 0.5, 0.0687], ["N", 0.1667, 0.8333, 0.0687], ["N", 0.0, 0.0, 0.0687], ["N", 0.1667, 0.3333, 0.0687], ["N", 0.3333, 0.6667, 0.0687], ["N", 0.3333, 0.1667, 0.0687], ["N", 0.5, 0.5, 0.0687], ["N", 0.6667, 0.8333, 0.0687], ["N", 0.5, 0.0, 0.0687], ["N", 0.6667, 0.3333, 0.0687], ["N", 0.8333, 0.6667, 0.0687], ["N", 0.8333, 0.1667, 0.0687], ["Ga", 0.0, 0.5, 0.1102], ["Ga", 0.1667, 0.8333, 0.1102], ["Ga", 0.0, 0.0, 0.1102], ["Ga", 0.1667, 0.3333, 0.1102], ["Ga", 0.3333, 0.6667, 0.1102], ["Ga", 0.3333, 0.1667, 0.1102], ["Ga", 0.5, 0.5, 0.1102], ["Ga", 0.6667, 0.8333, 0.1102], ["Ga", 0.5, 0.0, 0.1102], ["Ga", 0.6667, 0.3333, 0.1102], ["Ga", 0.8333, 0.6667, 0.1102], ["Ga", 0.8333, 0.1667, 0.1102], ["N", 0.1667, 0.6667, 0.1237], ["N", 0.3333, 1.0, 0.1237], ["N", 0.1667, 0.1667, 0.1237], ["N", 0.3333, 0.5, 0.1237], ["N", 0.5, 0.8333, 0.1237], ["N", 0.5, 0.3333, 0.1237], ["N", 0.6667, 0.6667, 0.1237], ["N", 0.8333, 1.0, 0.1237], ["N", 0.6667, 0.1667, 0.1237], ["N", 0.8333, 0.5, 0.1237], ["N", 0.0, 0.8333, 0.1237], ["N", 1.0, 0.3333, 0.1237], ["Ga", 0.1667, 0.6667, 0.1652], ["Ga", 0.3333, 1.0, 0.1652], ["Ga", 0.1667, 0.1667, 0.1652], ["Ga", 0.3333, 0.5, 0.1652], ["Ga", 0.5, 0.8333, 0.1652], ["Ga", 0.5, 0.3333, 0.1652], ["Ga", 0.6667, 0.6667, 0.1652], ["Ga", 0.8333, 1.0, 0.1652], ["Ga", 0.6667, 0.1667, 0.1652], ["Ga", 0.8333, 0.5, 0.1652], ["Ga", 0.0, 0.8333, 0.1652], ["Ga", 1.0, 0.3333, 0.1652], ["N", 0.0, 0.5, 0.1788], ["N", 0.1667, 0.8333, 0.1788], ["N", 0.0, 0.0, 0.1788], ["N", 0.1667, 0.3333, 0.1788], ["N", 0.3333, 0.6667, 0.1788], ["N", 0.3333, 0.1667, 0.1788], ["N", 0.5, 0.5, 0.1788], ["N", 0.6667, 0.8333, 0.1788], ["N", 0.5, 0.0, 0.1788], ["N", 0.6667, 0.3333, 0.1788], ["N", 0.8333, 0.6667, 0.1788], ["N", 0.8333, 0.1667, 0.1788], ["Ga", 0.0, 0.5, 0.2203], ["Ga", 0.1667, 0.8333, 0.2203], ["Ga", 0.0, 0.0, 0.2203], ["Ga", 0.1667, 0.3333, 0.2203], ["Ga", 0.3333, 0.6667, 0.2203], ["Ga", 0.3333, 0.1667, 0.2203], ["Ga", 0.5, 0.5, 0.2203], ["Ga", 0.6667, 0.8333, 0.2203], ["Ga", 0.5, 0.0, 0.2203], ["Ga", 0.6667, 0.3333, 0.2203], ["Ga", 0.8333, 0.6667, 0.2203], ["Ga", 0.8333, 0.1667, 0.2203], ["N", 0.1667, 0.6667, 0.2339], ["N", 0.3333, 1.0, 0.2339], ["N", 0.1667, 0.1667, 0.2339], ["N", 0.3333, 0.5, 0.2339], ["N", 0.5, 0.8333, 0.2339], ["N", 0.5, 0.3333, 0.2339], ["N", 0.6667, 0.6667, 0.2339], ["N", 0.8333, 1.0, 0.2339], ["N", 0.6667, 0.1667, 0.2339], ["N", 0.8333, 0.5, 0.2339], ["N", 0.0, 0.8333, 0.2339], ["N", 1.0, 0.3333, 0.2339], ["H", 0.3333, 1.0, 0.2555], ["H", 0.1667, 0.1667, 0.2555], ["H", 0.3333, 0.5, 0.2555], ["H", 0.5, 0.8333, 0.2555], ["H", 0.6667, 0.6667, 0.2555], ["H", 0.6667, 0.1667, 0.2555], ["H", 0.8333, 0.5, 0.2555], ["H", 0.0, 0.8333, 0.2555], ["H", 1.0, 0.3333, 0.2555], ["Ta", 0.8251, 0.3894, 0.7098], ["Y", 0.4088, 0.5784, 0.6563], ["Y", 0.069, 0.2514, 0.788], ["O", 0.6235, 0.6504, 0.687], ["Ta", 0.3287, 0.5105, 0.9412], ["O", 0.6562, 0.804, 0.7392], ["Y", 0.922, 0.5591, 0.7813], ["Y", 0.766, 0.4487, 0.8767], ["Ta", 0.5527, 0.8536, 0.7148], ["O", 0.6857, 0.9629, 0.6874], ["O", 0.027, 0.9949, 0.9612], ["O", 0.3917, 0.6768, 0.8551], ["O", 0.8688, 0.1864, 0.6353], ["O", 0.8617, 0.731, 0.7459], ["O", 0.4819, 0.6438, 0.908], ["O", 0.2611, 0.441, 0.8066], ["Y", 0.0589, 0.2795, 0.6638], ["O", 0.9947, 0.2146, 0.9032], ["O", 0.3561, 0.6669, 0.964], ["O", 0.4692, 0.9662, 0.9612], ["O", 0.6437, 0.6901, 0.859], ["O", 0.8478, 0.105, 0.7923], ["O", 0.2029, 0.3822, 0.6329], ["O", 0.1485, 0.1568, 0.6856], ["Y", 0.1886, 0.5727, 0.7146], ["O", 0.3195, 0.6802, 0.6321], ["Y", 0.4822, 0.3324, 0.7953], ["O", 0.4015, 0.7406, 0.6895], ["Y", 0.832, 0.9183, 0.7692], ["O", 0.1717, 0.3632, 0.8606], ["N", 0.1829, 0.4151, 0.7513], ["O", 0.6628, 0.3139, 0.6346], ["O", 0.1729, 0.369, 0.9615], ["Y", 0.3212, 0.8377, 0.6586], ["Y", 0.6515, 0.5936, 0.7309], ["O", 0.5079, 0.95, 0.7963], ["Y", 0.4839, 0.3161, 0.9347], ["O", 0.8506, 0.6028, 0.841], ["Y", 0.7835, 0.8316, 0.662], ["O", 0.7541, 0.8675, 0.9015], ["O", 0.1683, 0.8137, 0.963], ["Ta", 0.1619, 0.2239, 0.8873], ["N", 0.6643, 0.2471, 0.6941], ["Ta", 0.9763, 0.6662, 0.6561], ["O", 0.4903, 0.9945, 0.6333], ["O", 0.0889, 0.042, 0.9021], ["O", 0.8497, 0.6682, 0.9571], ["Ta", 0.3304, 0.5486, 0.7728], ["O", 0.0226, 0.5305, 0.964], ["O", 0.5259, 0.4701, 0.8307], ["Ta", 0.5918, 0.8186, 0.8807], ["Ta", 0.1587, 0.0288, 0.6602], ["Ta", 0.9931, 0.6465, 0.9383], ["N", 0.6154, 0.941, 0.8483], ["Y", 0.2785, 0.3125, 0.722], ["O", 0.7754, 0.7975, 0.8062], ["Y", 0.9928, 0.3667, 0.9322], ["O", 0.9969, 0.5362, 0.6348], ["O", 0.2869, 0.1372, 0.6328], ["N", 0.8304, 0.1684, 0.9549], ["O", 0.1233, 0.6976, 0.6872], ["O", 0.3208, 0.2353, 0.8663], ["Ta", 0.7126, 0.6319, 0.8256], ["N", 0.821, 0.6625, 0.6378], ["Y", 0.3291, 0.7915, 0.9306], ["Y", 0.4375, 0.486, 0.8706], ["O", 0.6753, 0.2341, 0.8661], ["O", 0.9843, 0.4308, 0.8079], ["Y", 0.1975, 0.997, 0.9358], ["O", 0.3348, 0.9104, 0.8472], ["Y", 0.8917, 0.0231, 0.9335], ["O", 0.7938, 0.4056, 0.7479], ["O", 0.3762, 0.702, 0.7445], ["O", 0.4246, 0.1146, 0.9116], ["Y", 0.3197, 0.8461, 0.7671], ["O", 0.4892, 0.366, 0.705], ["N", 0.4929, 0.5066, 0.9579], ["O", 0.1499, 0.8805, 0.7881], ["O", 0.2119, 0.5575, 0.918], ["O", 0.3246, 0.1709, 0.9629], ["N", 0.9062, 0.4978, 0.9124], ["O", 0.9787, 0.3715, 0.6986], ["O", 0.5011, 0.4773, 0.6331], ["Y", 0.6986, 0.1398, 0.82], ["O", 0.094, 0.6545, 0.7477], ["Y", 0.4491, 0.1404, 0.7164], ["O", 0.3001, 0.3519, 0.9129], ["Y", 0.6193, 0.112, 0.9339], ["O", 0.377, 0.2141, 0.7538], ["O", 0.2558, 0.445, 0.6901], ["Y", 0.6759, 0.1386, 0.6548], ["O", 0.5235, 0.9115, 0.9052], ["O", 0.64, 0.2983, 0.9586], ["O", 0.3027, 0.0124, 0.6814], ["O", 0.6013, 0.4662, 0.8982], ["O", 0.7064, 0.5249, 0.7907], ["Ta", 0.2006, 0.0562, 0.7718], ["Y", 0.624, 0.4443, 0.6637], ["O", 0.9975, 0.8509, 0.6794], ["Y", 0.0518, 0.8003, 0.7224], ["O", 0.1305, 0.7842, 0.913], ["Y", 0.673, 0.6729, 0.9322], ["O", 0.9968, 0.0061, 0.6364], ["O", 0.3003, 0.6872, 0.8008], ["O", 0.2546, 0.9641, 0.7383], ["O", 0.8387, 0.5497, 0.69], ["O", 0.5094, 0.9793, 0.731], ["O", 0.2364, 0.1866, 0.8011], ["N", 0.056, 0.0741, 0.7552], ["O", 0.5363, 0.1991, 0.8166], ["Ta", 0.4347, 0.8405, 0.8302], ["O", 0.6275, 0.7981, 0.6332], ["Y", 0.4415, 0.1269, 0.8635], ["Y", 0.1663, 0.5211, 0.836], ["O", 0.708, 0.8417, 0.9595], ["O", 0.1374, 0.8329, 0.6354], ["O", 0.4674, 0.5054, 0.7606]]}, "definitions": "The barrier for holes is the channel's valence edge less the insulator's, and that for electrons is the insulator's conduction edge less the channel's. By our own rule, the glass's valence edge passes over one filled level for every 20 anions, which in oxides usually puts it 0.2 to 0.7 eV under the highest, and with nitrogen can put it further. Its conduction edge passes over up to as many empty levels that are spread over fewer than ten atoms.", "run_times": ["r²SCAN and HSE06 on the channel's crystal (4 atoms): 11 s on 16 vCPUs (Intel Xeon).", "melt, quench and vibrations of the glass with PET-MAD, 6 runs (98 atoms): 723 to 1,989 s each on 4 vCPUs (AMD EPYC, Intel Xeon).", "r²SCAN relaxation of the glass in the DFT code, 6 runs (98 atoms): 252 to 1,054 s each on 16 vCPUs (AMD EPYC, Intel Xeon).", "levels of the glass in the DFT code, once with HSE06 and twice with dielectric-dependent PBE0, 6 runs (98 atoms): 212 to 348 s each on 16 vCPUs (AMD EPYC, Intel Xeon).", "melt and quench of the insulator on the channel with PET-MAD, 10 runs (285 atoms): 1,386 to 3,590 s each on 16 vCPUs (AMD EPYC).", "r²SCAN relaxation of the stack in the DFT code, 10 runs (375 atoms): 391 to 868 s each on 16 vCPUs (AMD EPYC, Intel Xeon)."]}